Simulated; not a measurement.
{"material": "amorphous B₀.₈Mg₀.₂O₁.₄ on InAs", "family": "amorphous insulators on silicon, germanium and other cubic channels", "design": {"channel": "InAs", "host": "B", "guest": "Mg", "share": 0.2, "nitrogen": 0}, "what": "one cell of amorphous B₀.₈Mg₀.₂O₁.₄", "formula": "Mg11B44O77", "method": "Quenched from the melt with the learned potential PET-MAD, which also gave the vibrations, and relaxed with its cell in r²SCAN (our DFT code). The gap with vibrations is from one snapshot, so its difference from the gap at rest is noisy. A gap is at Γ. It passes over one filled level for every 20 anions, and up to as many empty ones that are spread over fewer than ten atoms. The optical permittivity is from r²SCAN in VASP.", "check_against_measurements": {"summary": "This method failed its check, against internal photoemission from one group on 12 channels and photoemission from seven groups on silicon. Between channels, a change in the insulator's conduction edge over the channel's valence edge was 0.68 eV off (root mean square), where 0.5 was allowed and predicting no change gives 0.70. A change of insulator was 0.69 eV off for electrons, against 0.64, and 0.87 for holes, against 0.92. Without silica, both were about twice as far off as predicting no change. Against internal photoemission, the conduction edges of insulators other than silica lay 0.5 eV too low on silicon, on average, and 0.5 eV too high on germanium. Barriers for holes were 0.7 eV too high on average, and Al₂O₃'s and HfO₂'s on silicon 0.9 to 2.3 eV too high. Nine of the alloy channels weren't compared, SiGe among them. The channel's gap, which the barrier for electrons subtracts, is unchecked, as are the density, the permittivity and the bonds.", "properties": {}}, "caveats": ["By our own rule, a cell is partly crystallised if its cations' strongest Bragg peak is over half a perfect crystal's. Glassy ones have 0.15 to 0.4 of it, and some lie between.", "The hybrid's gaps of these glasses can miss those of real films by about 2 eV either way. Silica's is 9.9 eV against a measured 8.9 (Afanas'ev and Stesmans, 2000)."], "quench_ps": 14.4, "partly_crystallised": false, "density_g_cm3": 1.867, "optical_permittivity_zz": 2.113, "gap_ev": {"r2scan": 5.158, "hse06": 6.263, "dielectric_dependent_pbe0": 9.148, "dielectric_dependent_pbe0_with_vibrations": 8.639}, "cations": {"B": {"anions_around": 3.045, "median_bond_angstrom": 1.374}, "Mg": {"anions_around": 4.818, "median_bond_angstrom": 2.024}}, "largest_force_left_ev_angstrom": 0.498, "structure_from_learned_potential": {"lattice_angstrom": [[12.202, 0.0, 0.0], [0.0, 12.202, 0.0], [0.0, 0.0, 12.202]], "sites_fractional": [["Mg", 0.3099, 0.2825, 0.0679], ["O", 0.8563, 0.1163, 0.5919], ["B", 0.544, 0.5872, 0.4607], ["B", 0.1638, 0.0891, 0.7848], ["O", 0.3422, 0.0693, 0.2157], ["O", 0.9742, 0.9855, 0.0118], ["B", 0.8362, 0.4308, 0.7155], ["O", 0.3532, 0.0621, 0.5211], ["O", 0.3342, 0.7503, 0.0317], ["O", 0.1218, 0.8559, 0.5426], ["B", 0.6576, 0.6105, 0.9643], ["Mg", 0.4992, 0.0252, 0.0183], ["B", 0.0702, 0.8241, 0.4497], ["O", 0.0003, 0.1527, 0.184], ["O", 0.0467, 0.8543, 0.7941], ["O", 0.8648, 0.349, 0.7818], ["B", 0.3653, 0.9964, 0.4355], ["B", 0.5004, 0.2538, 0.9754], ["O", 0.5454, 0.3237, 0.6131], ["O", 0.5168, 0.5011, 0.5367], ["Mg", 0.8052, 0.7209, 0.1475], ["B", 0.0419, 0.1923, 0.483], ["B", 0.422, 0.8342, 0.6622], ["O", 0.4586, 0.9578, 0.3876], ["Mg", 0.8834, 0.1379, 0.2936], ["B", 0.6774, 0.1547, 0.3083], ["B", 0.5713, 0.1429, 0.8267], ["O", 0.4756, 0.8624, 0.9526], ["O", 0.6667, 0.6442, 0.8524], ["O", 0.7506, 0.7997, 0.2773], ["B", 0.8667, 0.9753, 0.0581], ["B", 0.5028, 0.4567, 0.9613], ["O", 0.8708, 0.8586, 0.0726], ["O", 0.7188, 0.2357, 0.6251], ["B", 0.5831, 0.7033, 0.6245], ["O", 0.3597, 0.2158, 0.758], ["O", 0.5682, 0.1546, 0.7113], ["O", 0.644, 0.9152, 0.3773], ["O", 0.0959, 0.5569, 0.1639], ["B", 0.2872, 0.2377, 0.8326], ["O", 0.2838, 0.5462, 0.388], ["O", 0.6685, 0.396, 0.4814], ["O", 0.1463, 0.6249, 0.4975], ["O", 0.9613, 0.5717, 0.5315], ["O", 0.0383, 0.0848, 0.5359], ["Mg", 0.5399, 0.8931, 0.8157], ["B", 0.1729, 0.4919, 0.1403], ["B", 0.3104, 0.9704, 0.1733], ["O", 0.2472, 0.4265, 0.1162], ["O", 0.0624, 0.047, 0.8171], ["B", 0.1974, 0.3294, 0.4704], ["B", 0.0277, 0.632, 0.4513], ["B", 0.2836, 0.1572, 0.2501], ["O", 0.9373, 0.2322, 0.9186], ["B", 0.3484, 0.3321, 0.3254], ["B", 0.2581, 0.7258, 0.9541], ["B", 0.6957, 0.0626, 0.1306], ["O", 0.5694, 0.0424, 0.8689], ["O", 0.8613, 0.4193, 0.6026], ["Mg", 0.3811, 0.0837, 0.6761], ["O", 0.8299, 0.473, 0.4219], ["Mg", 0.0469, 0.1467, 0.9825], ["O", 0.9571, 0.9706, 0.6714], ["O", 0.4355, 0.1757, 0.0187], ["O", 0.7065, 0.6625, 0.0434], ["B", 0.8891, 0.4949, 0.5198], ["B", 0.9509, 0.0557, 0.601], ["O", 0.341, 0.7842, 0.6149], ["O", 0.7061, 0.1537, 0.1983], ["O", 0.9252, 0.6416, 0.1992], ["B", 0.796, 0.1649, 0.6732], ["B", 0.7485, 0.9066, 0.3119], ["O", 0.9572, 0.2282, 0.4259], ["B", 0.388, 0.5219, 0.3588], ["B", 0.7184, 0.486, 0.4323], ["O", 0.9947, 0.7429, 0.4466], ["O", 0.1614, 0.6503, 0.7484], ["O", 0.5718, 0.2379, 0.8881], ["O", 0.4897, 0.3583, 0.0183], ["O", 0.0401, 0.575, 0.3474], ["O", 0.4197, 0.4856, 0.8902], ["O", 0.1659, 0.1909, 0.0878], ["Mg", 0.1927, 0.7282, 0.6176], ["O", 0.298, 0.3278, 0.9053], ["B", 0.5635, 0.9953, 0.3703], ["O", 0.748, 0.2087, 0.3709], ["B", 0.1083, 0.1685, 0.1831], ["B", 0.3938, 0.8445, 0.0206], ["O", 0.343, 0.2554, 0.2422], ["Mg", 0.8122, 0.2894, 0.4858], ["Mg", 0.6414, 0.746, 0.3784], ["O", 0.7931, 0.051, 0.0669], ["O", 0.2463, 0.4817, 0.8025], ["B", 0.7051, 0.6011, 0.7589], ["O", 0.6696, 0.6405, 0.658], ["O", 0.1591, 0.4316, 0.4897], ["B", 0.5743, 0.4075, 0.5442], ["B", 0.0226, 0.9565, 0.7603], ["O", 0.4691, 0.5979, 0.3723], ["B", 0.8764, 0.2484, 0.8339], ["B", 0.2089, 0.5882, 0.8208], ["B", 0.1959, 0.5333, 0.4558], ["O", 0.66, 0.5763, 0.4089], ["O", 0.1935, 0.1732, 0.855], ["O", 0.1753, 0.1548, 0.2784], ["O", 0.5558, 0.697, 0.5137], ["B", 0.1951, 0.9124, 0.3205], ["O", 0.6113, 0.9983, 0.122], ["O", 0.4334, 0.9361, 0.706], ["B", 0.323, 0.4335, 0.8663], ["O", 0.59, 0.5195, 0.9817], ["O", 0.1403, 0.2394, 0.5055], ["O", 0.0381, 0.7946, 0.9773], ["O", 0.8187, 0.1604, 0.78], ["O", 0.23, 0.622, 0.931], ["B", 0.1022, 0.8184, 0.8847], ["O", 0.2273, 0.9089, 0.2128], ["O", 0.4126, 0.4221, 0.3112], ["O", 0.2117, 0.813, 0.8948], ["B", 0.6083, 0.2402, 0.6514], ["O", 0.2622, 0.9557, 0.4001], ["O", 0.2959, 0.3101, 0.4208], ["B", 0.9719, 0.8695, 0.0191], ["O", 0.0965, 0.8721, 0.3479], ["Mg", 0.1921, 0.0003, 0.5504], ["O", 0.7815, 0.5186, 0.7561], ["O", 0.5845, 0.1017, 0.3477], ["B", 0.0107, 0.5966, 0.2421], ["O", 0.2182, 0.0488, 0.7002], ["O", 0.5291, 0.7761, 0.6898], ["O", 0.8173, 0.9881, 0.3011], ["O", 0.3703, 0.9384, 0.0847]]}, "structure_after_r2scan": {"lattice_angstrom": [[11.813, -0.247, -0.174], [-0.247, 11.125, -0.098], [-0.174, -0.098, 13.376]], "sites_fractional": [["Mg", 0.3252, 0.2706, 0.0585], ["O", 0.8525, 0.1879, 0.5901], ["B", 0.5515, 0.5609, 0.4889], ["B", 0.1593, 0.0743, 0.7724], ["O", 0.36, 0.0276, 0.1967], ["O", 0.9521, 0.0382, 0.0046], ["B", 0.8616, 0.5357, 0.7613], ["O", 0.3801, 0.046, 0.5478], ["O", 0.2279, 0.8098, 0.9597], ["O", 0.0856, 0.8522, 0.5267], ["B", 0.6521, 0.6544, 0.9693], ["Mg", 0.5229, 0.9915, 0.0131], ["B", 0.0462, 0.8447, 0.431], ["O", 0.014, 0.0905, 0.1779], ["O", 0.9272, 0.8621, 0.7855], ["O", 0.9252, 0.4656, 0.8195], ["B", 0.3785, 0.9974, 0.4573], ["B", 0.5162, 0.2341, 0.9714], ["O", 0.546, 0.2653, 0.6086], ["O", 0.5086, 0.4489, 0.5271], ["Mg", 0.8139, 0.7488, 0.1495], ["B", 0.0602, 0.1855, 0.4755], ["B", 0.3738, 0.822, 0.6763], ["O", 0.4663, 0.9561, 0.4043], ["Mg", 0.9021, 0.1272, 0.2956], ["B", 0.6818, 0.1473, 0.3193], ["B", 0.5841, 0.1061, 0.8371], ["O", 0.4319, 0.8428, 0.9647], ["O", 0.6214, 0.6952, 0.8657], ["O", 0.7479, 0.7814, 0.2831], ["B", 0.9204, 0.0418, 0.1137], ["B", 0.5172, 0.4638, 0.9648], ["O", 0.9071, 0.9033, 0.1128], ["O", 0.7214, 0.2755, 0.7015], ["B", 0.5312, 0.6726, 0.646], ["O", 0.3751, 0.2162, 0.7757], ["O", 0.5786, 0.1228, 0.7316], ["O", 0.6498, 0.8899, 0.3964], ["O", 0.0801, 0.5086, 0.1944], ["B", 0.2972, 0.2257, 0.8409], ["O", 0.3266, 0.5657, 0.3849], ["O", 0.6812, 0.3577, 0.5031], ["O", 0.1516, 0.6325, 0.4245], ["O", 0.9972, 0.6072, 0.524], ["O", 0.0338, 0.1076, 0.554], ["Mg", 0.5024, 0.8342, 0.8347], ["B", 0.1573, 0.4602, 0.1476], ["B", 0.3032, 0.9142, 0.1888], ["O", 0.2389, 0.4119, 0.1083], ["O", 0.0504, 0.0332, 0.7979], ["B", 0.2236, 0.3117, 0.4225], ["B", 0.0208, 0.63, 0.4148], ["B", 0.3092, 0.1289, 0.2216], ["O", 0.002, 0.2989, 0.9036], ["B", 0.371, 0.3234, 0.2906], ["B", 0.1949, 0.7453, 0.8753], ["B", 0.7094, 0.0594, 0.148], ["O", 0.5766, 0.9961, 0.8724], ["O", 0.8847, 0.5593, 0.6634], ["Mg", 0.3914, 0.0799, 0.6891], ["O", 0.8503, 0.4581, 0.5083], ["Mg", 0.0656, 0.1548, 0.9425], ["O", 0.9084, 0.0125, 0.667], ["O", 0.4456, 0.151, 0.0126], ["O", 0.7152, 0.7183, 0.0318], ["B", 0.916, 0.5446, 0.568], ["B", 0.9357, 0.101, 0.6029], ["O", 0.2917, 0.8102, 0.606], ["O", 0.6475, 0.1046, 0.2265], ["O", 0.9143, 0.6235, 0.1819], ["B", 0.8292, 0.2476, 0.6823], ["B", 0.7538, 0.8907, 0.3326], ["O", 0.9793, 0.2158, 0.4101], ["B", 0.4214, 0.5246, 0.3473], ["B", 0.736, 0.47, 0.4967], ["O", 0.987, 0.7481, 0.3911], ["O", 0.1819, 0.5865, 0.6751], ["O", 0.5892, 0.2114, 0.8953], ["O", 0.5085, 0.3515, 0.0083], ["O", 0.979, 0.5441, 0.342], ["O", 0.4301, 0.4968, 0.9017], ["O", 0.1654, 0.1608, 0.0679], ["Mg", 0.1544, 0.7012, 0.5764], ["O", 0.3021, 0.3208, 0.9136], ["B", 0.5791, 0.9857, 0.401], ["O", 0.7687, 0.2274, 0.3356], ["B", 0.124, 0.1278, 0.1567], ["B", 0.332, 0.8295, 0.0082], ["O", 0.3702, 0.2388, 0.2133], ["Mg", 0.8347, 0.276, 0.4609], ["Mg", 0.6481, 0.7087, 0.3793], ["O", 0.8244, 0.0996, 0.1473], ["O", 0.2698, 0.4615, 0.7914], ["B", 0.6738, 0.6395, 0.7875], ["O", 0.6271, 0.63, 0.6923], ["O", 0.1761, 0.421, 0.4192], ["B", 0.5741, 0.3558, 0.5455], ["B", 0.9634, 0.9676, 0.7473], ["O", 0.5237, 0.5782, 0.3795], ["B", 0.9507, 0.3465, 0.8277], ["B", 0.2344, 0.5735, 0.7606], ["B", 0.2156, 0.5375, 0.407], ["O", 0.682, 0.572, 0.4828], ["O", 0.2023, 0.1469, 0.8524], ["O", 0.196, 0.1301, 0.2423], ["O", 0.5173, 0.6623, 0.5446], ["B", 0.192, 0.9345, 0.3421], ["O", 0.6616, 0.9833, 0.0831], ["O", 0.3996, 0.916, 0.739], ["B", 0.3357, 0.4303, 0.8688], ["O", 0.6051, 0.5398, 0.9894], ["O", 0.1722, 0.2206, 0.4735], ["O", 0.9669, 0.8222, 0.9565], ["O", 0.9198, 0.274, 0.7405], ["O", 0.2618, 0.6642, 0.8346], ["B", 0.9962, 0.8156, 0.8594], ["O", 0.226, 0.8791, 0.256], ["O", 0.4235, 0.4319, 0.2779], ["O", 0.0905, 0.7627, 0.8302], ["B", 0.6162, 0.2211, 0.6809], ["O", 0.2668, 0.9757, 0.4169], ["O", 0.3238, 0.2881, 0.3778], ["B", 0.9396, 0.9134, 0.0166], ["O", 0.0803, 0.9348, 0.3629], ["Mg", 0.2113, 0.9643, 0.5659], ["O", 0.7751, 0.5908, 0.8077], ["O", 0.6183, 0.1028, 0.3989], ["B", 0.9795, 0.5669, 0.2413], ["O", 0.2132, 0.0497, 0.6917], ["O", 0.4552, 0.7299, 0.7017], ["O", 0.8257, 0.9819, 0.336], ["O", 0.3292, 0.8451, 0.1109]]}, "run_times": ["r²SCAN and HSE06 on the channel's crystal in our DFT code (8 atoms): 52 s on 16 vCPUs (AMD EPYC).", "melt, quench and vibrations of the glass with PET-MAD, 6 runs (132 atoms): 3,527 to 3,620 s each on 4 vCPUs (AMD EPYC).", "r²SCAN relaxation of the glass in our DFT code, 6 runs (132 atoms): 134 to 739 s each on 16 vCPUs (AMD EPYC, Intel Xeon).", "levels of the glass in our DFT code, once with HSE06 and twice with dielectric-dependent PBE0, 6 runs (132 atoms): 233 to 580 s each on 16 vCPUs (AMD EPYC, Intel Xeon).", "melt and quench of the insulator on the channel with PET-MAD, 10 runs (292 atoms): 1,295 to 1,854 s each on 16 vCPUs (AMD EPYC, Intel Xeon).", "r²SCAN relaxation of the stack in our DFT code, 10 runs (292 atoms): 366 to 967 s each on 16 vCPUs (AMD EPYC, Intel Xeon)."]}